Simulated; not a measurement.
{"formula": "AuRh2S4", "space_group": "Fd-3m", "property": "electric field gradients and quadrupole couplings", "method": {"name": "r²SCAN", "program": "dft", "known_error": "In our tests on 74 crystals, 83 quadrupole couplings of various elements lay typically 10% from the measured ones, and within 25% four times in five, though small ones can be far off."}, "notes": ["The gradients are for atoms at rest. Vzz is the tensor's principal value of largest size. A coupling is the size of eQVzz/h, for the isotope's tabulated quadrupole moment Q (Stone, IAEA, INDC(NDS)-0833, 2021).", "Spin–orbit coupling is left out, which can move the gradients at and beside Au. In our tests it moved some heavy elements' by next to nothing, and Bi's in Bi₂Se₃ by over half."], "caution": "Some of these results are doubtful; see the notes after them.", "values": {"sites": {"Au": {"Vzz_1e21_V_per_m2": 0.0}, "Rh": {"Vzz_1e21_V_per_m2": -3.96, "asymmetry": 0.0}, "S": {"Vzz_1e21_V_per_m2": 2.65, "asymmetry": 0.0, "Vzz_axis": "along ⟨111⟩ (towards a neighbouring Au)", "isotope": "33S", "quadrupole_coupling_size_MHz": 4.44, "highest_NQR_line_MHz": 2.22}}}, "structure": {"origin_choice": 2, "cell": {"a": 10.034}, "sites": [["Au", "8a", 0.125, 0.125, 0.125], ["Rh", "16d", 0.5, 0.5, 0.5], ["S", "32e", 0.2646, 0.2646, 0.2646]], "relaxed_in": "r²SCAN", "starting_structure": "a guess, made by putting other elements into another crystal's structure, and relaxing or resizing it with learned potentials"}, "ground_state": {"method": "r²SCAN", "program": "dft", "energy_above_hull_meV_per_atom": 70, "magnetic_order": "none"}, "notes_on_the_results": {"notes": ["Among the atoms of S, Vzz lies along 4 different directions.", "By Löwdin's projections, S's p orbital along the axis of Vzz holds 1.49 electrons, and the two across it 1.49 each on average. These counts move charge from anions to cations, so they compare only between sites with like neighbours, and to about 0.03 electron. In our tests an imbalance of under 0.2 electron followed the gradient poorly.", "At Rh, a coarser mesh of k-points may change the gradient by up to a quarter, or by 0.04 × 10²¹ V/m² where it is small."]}, "run_times": {"this_property": ["r²SCAN single point with electric field gradients, 2 runs (14 atoms): 12 s (7×7×7 k-mesh) and 18 s (9×9×9 k-mesh) on 4 vCPUs (Intel Xeon).", "r²SCAN single point (14 atoms, 7×7×7 k-mesh): 16 s on 4 vCPUs (Intel Xeon).", "Together these used 3.1 vCPU-minutes."]}}